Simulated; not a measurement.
{"property": "XPS core-level shifts at a defect", "host": "wurtzite AlN", "formula": "AlN", "space_group": "P6_3mc", "defect": "Sn on a site of Al", "symbol": "Sn_Al(-1)", "charge": -1, "series": ["Core-level shifts of Sn in wurtzite AlN", "Core-level shifts of the host's atoms around a guest on a site of Al in wurtzite AlN"], "method": "Every value is calculated by DFT, and not measured, in the plane-wave PAW program VASP 6.6.1. The cell has 160 sites, on a lattice from r²SCAN in our DFT code, with one mean-value k-point, a cutoff of 410 eV and the PAW files Al_GW, N and Sn_d. The start is the lowest state of this charge in an earlier search of many sites, shapes and spins, in r²SCAN and HSE06. Its relaxation is in the meta-GGA r²SCAN, as a closed shell. That state's bonds, charges and core levels are used to choose at most three atoms, within 5.5 Å of the defect. On that structure, r²SCAN, the screened hybrid HSE06 and the GGA PBEsol give each one's binding energy as the difference of two total energies (ΔSCF), without and with a whole core hole. Its electron leaves the cell, the valence electrons relax, and the atoms and the other core electrons are held. The hole has no spin, and there is no spin–orbit coupling. Such an energy holds a constant of the PAW file, so only its shift is given, from a reference in the same supercell. Our own code aligns each cell with the perfect one by its far atoms' core levels, and takes out the potential of a charged defect's images, as Kumagai and Oba's point charges (Phys. Rev. B 89, 195205) in the crystal's calculated static permittivity. Bader charges are from critic2, with the smooth valence density summed in the whole density's basins, so they can differ from all-electron ones. The warm-ups start from neutral atoms' density, which in a charged cell draws a harmless warning from VASP's mixer (BRMIX).", "definitions": "A positive shift is to a higher binding energy. It's that between two peaks of one sample, with one Fermi level, in the limit of few defects. A defect that moves the Fermi level also moves all the peaks together, which isn't counted. A charged defect's own potential is counted, with no screening by free carriers or by a nearby defect of the other sign. The initial-state part is from the Kohn–Sham core level in the ground state, and the screening part is the rest, which is negative where the electrons screen the hole better than at the reference. The final state is the one that an SCF with a closed shell reached, and there are no satellites, widths or intensities. Few atoms lie beside a dilute defect, so a shift doesn't show that its peak could be seen. A small v is a vacancy.", "lab_check": "This method missed its lab check, whose mark was a mean miss of 25%. On 36 shifts of a host's atom with one or two known bonds changed, r²SCAN's mean miss was 0.63 eV, or 56% of the measured shifts' mean size (59% in HSE06 and 52% in PBEsol). Of the 34 that were measured at 0.3 eV or more, it gave 33 the right sign and 1 almost no shift, but it gave the smaller shift of Si–H in silicon the wrong sign. All are lines of O, C, Si, Ge or As, so no metal's line was checked, and none was measured at a lone defect in a bulk crystal. They are of the same bond at a surface, at an interface or in a film, where its strain, screening and charge differ. Our shift was too large in 13 of the 14 where our defect was charged (mostly O–H), and too small in 15 of the 22 where it was neutral. On 6 shifts between two forms of a guest, mostly in heavily doped or implanted samples, r²SCAN's mean miss was 2.55 eV (89%), with every sign right. Most of that miss is from two shifts in SiO₂ between forms of opposite charge, which it made about 2.5 times too large.", "known_error": "In our tests in r²SCAN, a cell about twice as large moved 35 shifts at 16 charged defects by a mean 0.02 eV (1.5% of their mean size) and at most 0.08, and 12 shifts at 6 neutral ones by a mean 0.04 eV (6%) and at most 0.15, at a deep defect in silicon. A cutoff of 600 eV with harder PAW files for the light elements moved 20 shifts by a mean 0.01 eV (0.7%). Like atoms' core levels in the perfect cells differ by up to 0.04 eV, and mostly by under 0.01, so a shift of under 0.1 eV means little. Searching 61 defects again, with three times the random moves, found a lower state at 7 of their 183 stable charges (4%).", "notes": ["In our tests on a few gas molecules, the frozen core of this PAW file for Al put two Al 2p shifts a mean 0.15 eV (12%) off all-electron ΔSCF's in PySCF."], "lines": [{"line": "Sn 3d", "atom": "Sn1", "which": "the defect's own Sn", "neighbours_in_r²SCAN": "4 N at 2.16 to 2.68 Å", "Bader_charge_in_r²SCAN_e": 1.05, "against": "the line of Sn_Al(+1) in the same crystal", "shift_eV": {"r²SCAN": -2.42, "HSE06": -2.39, "PBEsol": -2.3}, "agreement_between_methods": "The three methods agree on the sign. They span 0.12 eV, or 5% of their mean size.", "parts_in_r²SCAN_eV": {"initial_state": -2.16, "screening": -0.26}, "alignment_and_images_included_in_r²SCAN_eV": -0.79, "reference_sites_in_r²SCAN": [{"neighbours": "4 N at 2.03 to 2.05 Å", "Bader_charge_e": 1.98}]}, {"line": "N 1s", "atom": "N2", "which": "the N whose bonds the defect changes most, or one of several such, which is on or near a site of its own, 2.2 Å from the nearest part of the defect", "neighbours_in_r²SCAN": "3 Al at 1.84 to 1.87 Å and 1 Sn at 2.16 Å", "Bader_charge_in_r²SCAN_e": -2.2, "against": "the line of N in the perfect crystal", "shift_eV": {"r²SCAN": -0.98, "HSE06": -0.96, "PBEsol": -0.92}, "agreement_between_methods": "The three methods agree on the sign. They span 0.06 eV, or 6% of their mean size.", "parts_in_r²SCAN_eV": {"initial_state": -0.52, "screening": -0.46}, "alignment_and_images_included_in_r²SCAN_eV": -0.26, "reference_sites_in_r²SCAN": [{"neighbours": "4 Al at 1.89 to 1.90 Å", "Bader_charge_e": -2.4}]}, {"line": "Al 2p", "atom": "Al17", "which": "the Al whose bonds the defect changes most, or one of several such, which is on or near a site of its own, 4.7 Å from the nearest part of the defect", "neighbours_in_r²SCAN": "5 N at 1.95 to 2.04 Å", "Bader_charge_in_r²SCAN_e": 2.42, "against": "the line of Al in the perfect crystal", "shift_eV": {"r²SCAN": -0.71, "HSE06": -0.73, "PBEsol": -0.7}, "agreement_between_methods": "The three methods agree on the sign. They span 0.03 eV, or 4% of their mean size.", "parts_in_r²SCAN_eV": {"initial_state": -0.58, "screening": -0.13}, "alignment_and_images_included_in_r²SCAN_eV": -0.23, "reference_sites_in_r²SCAN": [{"neighbours": "4 N at 1.89 to 1.90 Å", "Bader_charge_e": 2.4}]}], "structure_in_r²SCAN": {"shape": "One Sn lies on a 4-fold site of Al, with 4 N at 2.16 to 2.68 Å. Of the host's other atoms, these have drawn together: Al–N from 3.08 to 1.98 Å.", "largest_force_eV_per_Å": 0.03, "triplet_above_the_closed_shell_at_this_structure_and_k_point_eV": 1.96, "nearest_and_most_shifted_atoms": {"columns": "atom, x, y and z (Å from the defect's middle), Bader charge (e), and initial-state shift (eV; Al 2p, N 1s and Sn 3d) from its own site in the perfect crystal, or for one of the defect's own atoms from its reference", "rows": ["Sn1 0.000 0.000 0.000 +1.05 -2.16", "N2 -1.721 -0.989 -0.857 -2.20 -0.52", "N3 -0.012 1.986 -0.860 -2.20 -0.54", "N4 1.713 -0.998 -0.869 -2.21 -0.56", "N5 -0.014 0.003 2.681 -2.38 -1.77", "Al6 1.566 -0.909 2.516 +2.39 -0.57", "Al7 -0.011 1.826 2.522 +2.39 -0.58", "Al8 3.112 -0.014 -0.125 +2.40 -0.37", "Al9 -1.591 -0.911 2.521 +2.39 -0.58", "Al10 1.538 2.713 -0.121 +2.40 -0.37", "Al11 1.564 -2.701 -0.130 +2.40 -0.35", "Al12 -1.580 -2.699 -0.125 +2.40 -0.35", "Al13 -3.130 -0.012 -0.123 +2.40 -0.36", "Al14 -1.560 2.715 -0.120 +2.40 -0.37", "N15 -0.007 0.002 -3.234 -2.40 -0.25", "Al16 -1.583 -0.911 -2.694 +2.40 -0.50", "Al17 -0.012 0.001 4.664 +2.42 -0.58", "N18 1.661 -0.966 4.410 -2.39 -0.92", "N19 -0.011 1.935 4.415 -2.39 -0.93", "N20 -1.684 -0.967 4.414 -2.39 -0.92"]}, "references": {"Sn_Al(+1)": "One Sn lies on a 4-fold site of Al, with 4 N at 2.03 to 2.05 Å."}, "primitive_cell_Å": ["3.1071 0.0000 0.0000", "-1.5536 2.6908 0.0000", "0.0000 0.0000 4.9789"], "supercell_matrix": [[-4, 0, 0], [1, -2, 2], [2, 5, 0]], "nearest_image_Å": 12.4}, "run_times": ["r²SCAN relaxation in VASP, with core levels and a triplet's single point, 2 runs (160 atoms): 451 to 605 s each on 16 vCPUs (AMD EPYC).", "r²SCAN relaxation of the perfect cell in VASP, with core levels (160 atoms): 205 s on 16 vCPUs (AMD EPYC).", "r²SCAN single point in VASP, and its Bader charges in critic2, 3 runs (160 atoms): 202 to 245 s each on 16 vCPUs (AMD EPYC, Intel Xeon).", "r²SCAN single points without a core hole and with each, in VASP, from a semilocal warm-up, 4 runs (160 atoms): 252 to 665 s each on 16 vCPUs (AMD EPYC, Intel Xeon).", "HSE06 single point without a core hole, in VASP, from a semilocal warm-up, 3 runs (160 atoms): 433 to 627 s each on 16 vCPUs (AMD EPYC, Intel Xeon).", "HSE06 single point with a core hole, in VASP, from a semilocal warm-up, 6 runs (160 atoms): 383 to 484 s each on 16 vCPUs (AMD EPYC, Intel Xeon).", "PBEsol single points without a core hole and with each, in VASP, from a semilocal warm-up, 4 runs (160 atoms): 89 to 371 s each on 16 vCPUs (AMD EPYC, Intel Xeon).", "PBEsol single point without a core hole, in VASP, from a semilocal warm-up (160 atoms): 59 s on 16 vCPUs (Intel Xeon)."]}